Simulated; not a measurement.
{"material": "P2₁/m TaSe₃(10-1) on Pm-3m NdB₆(111)", "family": "joints between two conductors", "design": {"substrate": "NdB6", "film": "TaSe3", "fit": 1}, "method": "One abrupt interface between two stoichiometric slabs in vacuum, at 0 K, with the film strained to the substrate. Indices are on the axes of each space group's standard setting. Each crystal was relaxed beforehand in r²SCAN+rVV10 in VASP. The learned potential PET-MAD ranked its faces and endings, and with D3 chose the arrangement, and but for magnetic metals and some other magnets set the film's thinning and inner displacements and each slab's far face, which DFT holds as they are. r²SCAN+rVV10 in our DFT code (PAW, 480 eV, dipole correction) relaxed up to 6 Å on each side of the interface, and the same atoms of each slab alone, for up to three pairs of endings. The values are those of the pair with the highest work of separation less the cost of its two cuts, which is the potential's less what the bare slabs gain in DFT.", "check_against_measurements": {"summary": "The works were compared with published values for 30 pairs. The 6 pairs of solid elements, whose values rest on estimated surface energies, were 0.27 J/m² off (root mean square), but the 24 of a metal on a carbide, nitride or boride, mostly measured as liquid drops and then raised by 28% (the median by which the solid metals' calculated surface energies exceed their liquids' measured surface tensions), were 1.3 J/m² too high on average, and their differences hardly beat predicting none (1.15 against 1.26 J/m²). The work functions of 41 faces, nearly all of elements, were 0.31 eV off, and 0.11 eV too low on average. Works between other compounds, and the distance, are unchecked. About a fifth of the library was added after this comparison: most of its magnets, ordered alloys and semimetals, every crystal of over 24 atoms, and those with Pr, Nd or a noble gas.", "properties": {"work of separation": {"bar": "missed, with an error in a change of 1.18 J/m², against a bar of 0.45 and 1.44 for predicting no change", "least_change_taken_as_resolved": "1.45 J/m²"}, "contact potential": {"bar": "missed, with an error in a change of 0.41 eV, against a bar of 0.30 and 0.82 for predicting no change", "least_change_taken_as_resolved": "0.45 eV"}}}, "warnings": ["The 4f electrons of Nd are held in the core, as for a trivalent atom, by pslibrary's PAW files with an added f projector that was set by agreement with VASP.", "Nothing tests how far the two crystals would react in time, or whether this interface could be grown. Other faces, endings or oxygen contents can give very different values."], "substrate": {"formula": "NdB6", "space_group": "Pm-3m", "lattice_lengths_A": [4.124, 4.124, 4.124], "face": "(111)", "cells_in_the_ending": 1, "outer_planes_before_relaxing": "B₃, Nd at 0.5 Å, B₃ at 1.0 Å, B₃ at 2.4 Å", "on_the_relaxed_bare_face": "each element's outermost atom lies at a depth of 0.0 Å for B and 0.5 Å for Nd", "bare_work_function_eV": 4.08}, "film": {"formula": "TaSe3", "space_group": "P2_1/m", "lattice_lengths_A": [9.876, 3.516, 10.539], "face": "(10-1)", "cells_in_the_ending": 1, "outer_planes_before_relaxing": "Se, Se at 0.4 Å, Se at 1.1 Å, Ta at 1.7 Å", "on_the_relaxed_bare_face": "each element's outermost atom lies at a depth of 0.0 Å for Se and 1.6 Å for Ta", "note": "The lattice lengths are the unstrained crystal's, and the bare levels the strained film's.", "bare_work_function_eV": 5.06}, "fit": "3 cells of TaSe₃(10-1) on 4 of NdB₆(111), with [010] along [1-21], in 117.8 Å² and 236 atoms; the film is strained by −4.2% and −4.4% in the plane and +4.0% along its normal", "values": {"work_of_separation_J_per_m2": 0.48, "shortest_distance_across_A": 2.16, "contact_potential_eV": 0.98}, "standard_errors": {}, "definitions": {"work_of_separation_J_per_m2": "The energy to part the interface into two relaxed slabs, with the film still strained.", "shortest_distance_across_A": "The shortest distance between an atom of the substrate and one of the film.", "contact_potential_eV": "The film's work function less the substrate's, on the bare faces that join."}, "search": ["the learned potential PET-MAD, with D3's dispersion, relaxed 32 placings, and has a work of separation of 0.50 J/m² for this one", "NdB₆ ends, before relaxing and in one cell of its face, in B₃, Nd at 0.5 Å, B₃ at 1.0 Å, B₃ at 2.4 Å", "TaSe₃ ends, before relaxing and in one cell of its face, in Se, Se at 0.4 Å, Se at 1.1 Å, Ta at 1.7 Å", "the potential has no spin, and was given La in place of Nd"], "other_endings": [], "bonding": "shortest distance across 2.16 Å (Se–B, the film's atom first); contacts within 1.17 times their covalent radii and 0.7 Å of both atoms' shortest: Se–B 0.8 per nm² at 2.16 Å, Se–Nd 3.4 per nm² at 3.05–3.65 Å", "structure": {"cell_A": [[0.0, 10.102, 0.0], [-11.665, 0.0, 0.0], [0.0, 0.0, 43.2]], "symbols": "B B B Nd B B B B B B Nd B B B B B B Nd B B B B B B Nd B B B B B B Nd B B B B B B Nd B B B B B B Nd B B B B B B Nd B B B B B B Nd B B B B B B Nd B B B B B B Nd B B B B B B Nd B B B B B B Nd B B B B B B Nd B B B B B B Nd B B B B B B Nd B B B B B B Nd B B B B B B Nd B B B B B B Nd B B B B B B Nd B B B Se Se Se Ta Se Se Ta Se Se Ta Se Se Ta Se Se Se Se Se Se Ta Se Se Ta Se Se Ta Se Se Ta Se Se Se Se Se Se Ta Se Se Ta Se Se Ta Se Se Ta Se Se Se Se Se Se Ta Se Se Ta Se Se Ta Se Se Ta Se Se Se Se Se Se Ta Se Se Ta Se Se Ta Se Se Ta Se Se Se Se Se Se Ta Se Se Ta Se Se Ta Se Se Ta Se Se Se", "substrate_atoms": 140, "positions_from_the_learned_potential_A": [[-0.8, 0.46, 7.62], [-2.91, 4.12, 7.61], [-5.03, 0.46, 7.61], [-5.84, 3.37, 8.03], [-2.06, 1.19, 8.36], [-2.92, 2.67, 8.35], [-3.77, 1.19, 8.36], [-3.78, 2.19, 9.84], [-2.92, 0.69, 9.84], [-2.05, 2.18, 9.84], [-8.75, 5.05, 10.39], [-4.96, 2.86, 10.82], [-5.84, 4.38, 10.82], [-6.71, 2.86, 10.82], [-6.71, 3.87, 12.26], [-5.83, 2.36, 12.26], [-4.96, 3.87, 12.26], [-2.92, 1.68, 12.78], [-7.88, 4.54, 13.24], [-5.83, 1.02, 13.25], [-3.78, 4.54, 13.26], [-0.9, 0.53, 14.72], [-2.92, 4.05, 14.72], [-4.96, 0.52, 14.7], [-5.84, 3.35, 15.14], [-2.08, 1.22, 15.72], [-2.96, 2.73, 15.75], [-3.83, 1.23, 15.74], [-3.82, 2.21, 17.24], [-2.94, 0.71, 17.19], [-2.08, 2.2, 17.21], [-5.8, 10.02, 17.6], [-4.98, 2.93, 18.25], [-5.81, 4.29, 17.8], [-6.72, 2.92, 18.12], [-3.72, 5.51, 7.62], [-5.83, 9.17, 7.61], [-7.94, 5.52, 7.61], [-8.76, 8.42, 8.03], [-4.97, 6.24, 8.36], [-5.83, 7.72, 8.35], [-6.69, 6.24, 8.36], [-6.7, 7.24, 9.84], [-5.83, 5.74, 9.84], [-4.97, 7.24, 9.84], [-11.66, 10.1, 10.39], [-7.87, 7.91, 10.82], [-8.75, 9.43, 10.82], [-9.63, 7.91, 10.82], [-9.62, 8.92, 12.26], [-8.75, 7.41, 12.26], [-7.88, 8.92, 12.26], [-5.83, 6.73, 12.78], [-10.8, 9.61, 13.27], [-8.76, 6.05, 13.24], [-6.7, 9.61, 13.24], [-3.78, 5.56, 14.67], [-5.82, 9.1, 14.67], [-7.88, 5.55, 14.66], [-8.75, 8.42, 15.09], [-4.95, 6.24, 15.61], [-5.82, 7.73, 15.61], [-6.69, 6.22, 15.59], [-6.7, 7.22, 17.03], [-5.82, 5.7, 17.03], [-4.98, 7.22, 17.08], [-8.75, 5.08, 17.53], [-7.98, 7.93, 17.69], [-8.71, 9.38, 18.06], [-9.55, 8.0, 17.82], [-6.64, 0.46, 7.62], [-8.75, 4.12, 7.61], [-10.86, 0.46, 7.61], [-0.01, 3.37, 8.03], [-7.89, 1.19, 8.36], [-8.75, 2.67, 8.35], [-9.61, 1.19, 8.36], [-9.62, 2.19, 9.84], [-8.75, 0.69, 9.84], [-7.89, 2.18, 9.84], [-2.91, 5.05, 10.39], [-10.79, 2.86, 10.82], [-0.0, 4.38, 10.82], [-0.88, 2.86, 10.82], [-0.87, 3.87, 12.26], [-11.66, 2.36, 12.26], [-10.79, 3.87, 12.26], [-8.75, 1.68, 12.78], [-2.04, 4.54, 13.26], [-0.01, 1.02, 13.27], [-9.63, 4.54, 13.25], [-6.71, 0.5, 14.68], [-8.76, 4.03, 14.68], [-10.8, 0.51, 14.73], [-11.66, 3.36, 15.16], [-7.87, 1.16, 15.69], [-8.74, 2.67, 15.68], [-9.61, 1.16, 15.71], [-9.57, 2.18, 17.17], [-8.72, 0.69, 17.18], [-7.83, 2.18, 17.1], [-0.01, 0.0, 17.56], [-10.84, 2.9, 17.92], [-11.65, 4.3, 17.9], [-0.79, 2.9, 17.93], [-9.55, 5.51, 7.62], [-11.66, 9.17, 7.61], [-2.11, 5.52, 7.61], [-2.92, 8.42, 8.03], [-10.81, 6.24, 8.36], [-11.66, 7.72, 8.35], [-0.86, 6.24, 8.36], [-0.87, 7.24, 9.84], [-0.0, 5.74, 9.84], [-10.8, 7.24, 9.84], [-5.83, 10.1, 10.39], [-2.04, 7.91, 10.82], [-2.92, 9.43, 10.82], [-3.8, 7.91, 10.82], [-3.79, 8.92, 12.26], [-2.92, 7.41, 12.26], [-2.04, 8.92, 12.26], [0.0, 6.73, 12.78], [-4.95, 9.62, 13.25], [-2.9, 6.05, 13.25], [-0.89, 9.61, 13.27], [-9.63, 5.55, 14.68], [-0.02, 9.1, 14.71], [-2.04, 5.55, 14.7], [-2.91, 8.41, 15.1], [-10.8, 6.24, 15.67], [-0.01, 7.74, 15.67], [-0.86, 6.23, 15.68], [-0.85, 7.23, 17.15], [-11.65, 5.75, 17.16], [-10.8, 7.26, 17.13], [-2.91, 5.11, 17.61], [-2.12, 7.95, 17.85], [-2.91, 9.33, 17.84], [-3.71, 7.93, 17.79], [-8.95, 7.91, 35.59], [-11.55, 7.92, 35.17], [-2.31, 7.93, 34.46], [-9.99, 9.6, 33.9], [-7.37, 9.6, 33.44], [-4.88, 7.92, 33.39], [-3.07, 9.61, 32.6], [-0.43, 9.61, 32.19], [-9.52, 7.91, 31.9], [-6.88, 7.91, 31.49], [-5.07, 9.6, 30.67], [-2.58, 7.93, 30.65], [-11.63, 7.92, 30.2], [-7.65, 9.59, 29.65], [-10.08, 9.58, 28.92], [-0.96, 9.64, 28.49], [-3.69, 7.87, 27.12], [-6.25, 7.93, 26.69], [-8.67, 7.93, 25.97], [-4.7, 9.59, 25.42], [-2.09, 9.59, 24.9], [-11.29, 7.94, 24.86], [-9.45, 9.6, 24.15], [-6.81, 9.61, 23.71], [-4.26, 7.9, 23.4], [-1.64, 7.91, 22.94], [-11.56, 9.59, 21.92], [-9.01, 7.93, 22.21], [-6.4, 7.93, 21.72], [-2.36, 9.61, 21.07], [-4.82, 9.61, 20.54], [-7.61, 9.64, 20.02], [-8.95, 4.55, 35.59], [-11.55, 4.55, 35.17], [-2.31, 4.56, 34.46], [-9.99, 6.23, 33.9], [-7.37, 6.23, 33.44], [-4.88, 4.56, 33.39], [-3.07, 6.24, 32.6], [-0.43, 6.24, 32.19], [-9.52, 4.55, 31.9], [-6.88, 4.55, 31.49], [-5.07, 6.24, 30.67], [-2.58, 4.56, 30.65], [-11.63, 4.56, 30.2], [-7.65, 6.22, 29.65], [-10.08, 6.22, 28.92], [-0.96, 6.27, 28.49], [-3.69, 4.5, 27.12], [-6.25, 4.56, 26.69], [-8.67, 4.56, 25.97], [-4.7, 6.22, 25.42], [-2.09, 6.23, 24.91], [-11.29, 4.53, 24.89], [-9.47, 6.24, 24.13], [-6.82, 6.23, 23.71], [-4.25, 4.52, 23.4], [-1.63, 4.53, 22.96], [-11.49, 6.22, 22.15], [-8.99, 4.51, 22.23], [-6.36, 4.46, 21.74], [-2.4, 6.2, 21.05], [-4.84, 6.2, 20.45], [-7.47, 6.18, 20.13], [-8.95, 1.18, 35.59], [-11.55, 1.18, 35.17], [-2.31, 1.19, 34.46], [-9.99, 2.86, 33.9], [-7.37, 2.86, 33.44], [-4.88, 1.19, 33.39], [-3.07, 2.87, 32.6], [-0.43, 2.87, 32.19], [-9.52, 1.18, 31.9], [-6.88, 1.18, 31.49], [-5.07, 2.87, 30.67], [-2.58, 1.19, 30.65], [-11.63, 1.19, 30.2], [-7.65, 2.85, 29.65], [-10.08, 2.85, 28.92], [-0.96, 2.91, 28.49], [-3.69, 1.13, 27.12], [-6.25, 1.19, 26.69], [-8.67, 1.2, 25.97], [-4.7, 2.85, 25.42], [-2.08, 2.85, 24.91], [-11.29, 1.17, 24.83], [-9.46, 2.87, 24.19], [-6.82, 2.85, 23.75], [-4.26, 1.19, 23.4], [-1.64, 1.18, 22.95], [-11.57, 2.87, 21.94], [-9.01, 1.21, 22.24], [-6.4, 1.24, 21.71], [-2.26, 2.86, 21.02], [-4.76, 2.84, 20.42], [-7.67, 2.91, 19.99]], "relaxed_positions_A": [[-0.8, 0.46, 7.62], [-2.91, 4.12, 7.61], [-5.03, 0.46, 7.61], [-5.84, 3.37, 8.03], [-2.06, 1.19, 8.36], [-2.92, 2.67, 8.35], [-3.77, 1.19, 8.36], [-3.78, 2.19, 9.84], [-2.92, 0.69, 9.84], [-2.05, 2.18, 9.84], [-8.75, 5.05, 10.39], [-4.96, 2.86, 10.82], [-5.84, 4.38, 10.82], [-6.71, 2.86, 10.82], [-6.71, 3.87, 12.26], [-5.83, 2.36, 12.26], [-4.96, 3.87, 12.26], [-2.92, 1.68, 12.78], [-7.88, 4.54, 13.22], [-5.83, 1.02, 13.22], [-3.79, 4.54, 13.22], [-0.89, 0.51, 14.67], [-2.92, 4.03, 14.67], [-4.96, 0.52, 14.66], [-5.85, 3.37, 15.15], [-2.06, 1.18, 15.65], [-2.93, 2.7, 15.68], [-3.83, 1.2, 15.67], [-3.8, 2.17, 17.15], [-2.92, 0.65, 17.08], [-2.06, 2.17, 17.13], [-5.79, 9.96, 17.59], [-4.97, 2.89, 18.1], [-5.78, 4.28, 17.79], [-6.67, 2.87, 18.07], [-3.72, 5.51, 7.62], [-5.83, 9.17, 7.61], [-7.94, 5.52, 7.61], [-8.76, 8.42, 8.03], [-4.97, 6.24, 8.36], [-5.83, 7.72, 8.35], [-6.69, 6.24, 8.36], [-6.7, 7.24, 9.84], [-5.83, 5.74, 9.84], [-4.97, 7.24, 9.84], [-11.66, 10.1, 10.39], [-7.87, 7.91, 10.82], [-8.75, 9.43, 10.82], [-9.63, 7.91, 10.82], [-9.62, 8.92, 12.26], [-8.75, 7.41, 12.26], [-7.88, 8.92, 12.26], [-5.83, 6.73, 12.78], [-10.79, 9.6, 13.24], [-8.76, 6.06, 13.21], [-6.7, 9.6, 13.22], [-3.78, 5.56, 14.64], [-5.83, 9.1, 14.64], [-7.88, 5.56, 14.63], [-8.75, 8.4, 15.08], [-4.95, 6.24, 15.57], [-5.83, 7.74, 15.58], [-6.69, 6.22, 15.56], [-6.71, 7.21, 17.0], [-5.83, 5.68, 16.98], [-4.99, 7.21, 17.05], [-8.76, 5.11, 17.53], [-8.0, 7.88, 17.7], [-8.8, 9.31, 17.79], [-9.6, 7.92, 17.85], [-6.64, 0.46, 7.62], [-8.75, 4.12, 7.61], [-10.86, 0.46, 7.61], [-0.01, 3.37, 8.03], [-7.89, 1.19, 8.36], [-8.75, 2.67, 8.35], [-9.61, 1.19, 8.36], [-9.62, 2.19, 9.84], [-8.75, 0.69, 9.84], [-7.89, 2.18, 9.84], [-2.91, 5.05, 10.39], [-10.79, 2.86, 10.82], [-0.0, 4.38, 10.82], [-0.88, 2.86, 10.82], [-0.87, 3.87, 12.26], [-11.66, 2.36, 12.26], [-10.79, 3.87, 12.26], [-8.75, 1.68, 12.78], [-2.04, 4.53, 13.23], [-0.0, 1.02, 13.24], [-9.63, 4.54, 13.22], [-6.71, 0.51, 14.64], [-8.75, 4.03, 14.66], [-10.79, 0.52, 14.67], [-11.67, 3.39, 15.14], [-7.86, 1.19, 15.62], [-8.74, 2.7, 15.65], [-9.61, 1.19, 15.64], [-9.58, 2.18, 17.11], [-8.74, 0.67, 17.06], [-7.83, 2.16, 17.08], [-0.01, -0.02, 17.44], [-10.84, 2.86, 17.9], [-11.67, 4.26, 17.87], [-0.79, 2.84, 17.91], [-9.55, 5.51, 7.62], [-11.66, 9.17, 7.61], [-2.11, 5.52, 7.61], [-2.92, 8.42, 8.03], [-10.81, 6.24, 8.36], [-11.66, 7.72, 8.35], [-0.86, 6.24, 8.36], [-0.87, 7.24, 9.84], [-0.0, 5.74, 9.84], [-10.8, 7.24, 9.84], [-5.83, 10.1, 10.39], [-2.04, 7.91, 10.82], [-2.92, 9.43, 10.82], [-3.8, 7.91, 10.82], [-3.79, 8.92, 12.26], [-2.92, 7.41, 12.26], [-2.04, 8.92, 12.26], [0.0, 6.73, 12.78], [-4.95, 9.61, 13.22], [-2.91, 6.06, 13.22], [-0.88, 9.6, 13.23], [-9.63, 5.56, 14.66], [-0.01, 9.08, 14.67], [-2.03, 5.55, 14.65], [-2.91, 8.41, 15.1], [-10.79, 6.22, 15.63], [-0.01, 7.73, 15.64], [-0.88, 6.21, 15.63], [-0.88, 7.19, 17.09], [-11.68, 5.68, 17.07], [-10.84, 7.2, 17.11], [-2.97, 5.09, 17.48], [-2.13, 7.89, 17.85], [-2.9, 9.3, 17.81], [-3.73, 7.9, 17.81], [-8.96, 7.92, 35.6], [-11.56, 7.93, 35.19], [-2.32, 7.94, 34.47], [-10.0, 9.61, 33.92], [-7.37, 9.61, 33.46], [-4.89, 7.93, 33.41], [-3.08, 9.62, 32.62], [-0.43, 9.62, 32.21], [-9.53, 7.92, 31.92], [-6.88, 7.92, 31.5], [-5.07, 9.61, 30.69], [-2.59, 7.94, 30.67], [-11.63, 7.93, 30.21], [-7.66, 9.6, 29.66], [-10.09, 9.59, 28.94], [-0.96, 9.65, 28.5], [-3.7, 7.88, 27.14], [-6.26, 7.93, 26.7], [-8.68, 7.94, 25.99], [-4.71, 9.59, 25.44], [-2.1, 9.59, 24.97], [-11.29, 7.92, 24.93], [-9.47, 9.61, 24.14], [-6.81, 9.6, 23.7], [-4.25, 7.9, 23.43], [-1.6, 7.91, 23.03], [-11.48, 9.6, 22.18], [-8.98, 7.92, 22.19], [-6.37, 7.89, 21.73], [-2.35, 9.6, 21.14], [-4.77, 9.63, 20.54], [-7.47, 9.67, 20.12], [-8.96, 4.55, 35.6], [-11.56, 4.56, 35.19], [-2.32, 4.57, 34.47], [-10.0, 6.24, 33.92], [-7.37, 6.24, 33.46], [-4.89, 4.56, 33.41], [-3.08, 6.25, 32.62], [-0.43, 6.25, 32.21], [-9.53, 4.55, 31.92], [-6.88, 4.55, 31.5], [-5.07, 6.25, 30.69], [-2.59, 4.57, 30.67], [-11.63, 4.56, 30.21], [-7.66, 6.23, 29.66], [-10.09, 6.23, 28.94], [-0.96, 6.28, 28.5], [-3.7, 4.51, 27.14], [-6.26, 4.57, 26.7], [-8.68, 4.57, 25.99], [-4.71, 6.23, 25.44], [-2.1, 6.23, 24.98], [-11.29, 4.55, 24.94], [-9.48, 6.24, 24.14], [-6.81, 6.24, 23.72], [-4.25, 4.54, 23.45], [-1.61, 4.55, 23.04], [-11.48, 6.23, 22.2], [-8.98, 4.54, 22.22], [-6.34, 4.5, 21.76], [-2.36, 6.21, 21.12], [-4.77, 6.19, 20.46], [-7.47, 6.18, 20.09], [-8.96, 1.19, 35.6], [-11.56, 1.19, 35.19], [-2.32, 1.2, 34.47], [-10.0, 2.87, 33.92], [-7.37, 2.87, 33.46], [-4.89, 1.2, 33.41], [-3.08, 2.88, 32.62], [-0.43, 2.88, 32.21], [-9.53, 1.19, 31.92], [-6.88, 1.19, 31.5], [-5.07, 2.88, 30.69], [-2.59, 1.2, 30.67], [-11.63, 1.2, 30.21], [-7.66, 2.86, 29.66], [-10.09, 2.86, 28.94], [-0.96, 2.92, 28.5], [-3.7, 1.14, 27.14], [-6.26, 1.2, 26.7], [-8.68, 1.2, 25.99], [-4.71, 2.86, 25.44], [-2.09, 2.86, 24.98], [-11.29, 1.18, 24.94], [-9.49, 2.88, 24.17], [-6.83, 2.88, 23.76], [-4.25, 1.19, 23.45], [-1.61, 1.18, 23.05], [-11.51, 2.87, 22.14], [-8.98, 1.21, 22.22], [-6.36, 1.27, 21.78], [-2.32, 2.86, 21.13], [-4.73, 2.86, 20.49], [-7.56, 2.9, 20.04]], "largest_force_eV_per_A": 0.06}, "run_times": ["structure search with the learned potential PET-MAD and D3 (236 atoms): 766 s on 16 vCPUs (AMD EPYC).", "r²SCAN+rVV10 relaxation of a slab in our DFT code, 3 runs (96 to 236 atoms): 66 to 1,307 s each on 16 vCPUs (AMD EPYC, Intel Xeon).", "r²SCAN+rVV10 single point of a slab in our DFT code (236 atoms): 515 s on 60 vCPUs (Intel Xeon).", "r²SCAN+rVV10 single point of a slab in our DFT code, 2 runs (96 to 140 atoms): 110 to 305 s each on 16 vCPUs (AMD EPYC, Intel Xeon)."]}